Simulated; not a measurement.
{"series": "Co in intermetallic compounds, on a host atom's site", "what_changes": "the host", "about": "These values are gathered from the members' own records, and the series may have further members that aren't given here. A pair of members is compared in the methods that have both. The methods disagree on it if two put it in opposite orders, each by more than any stated margin, and it's otherwise too close to tell if one is within that margin. Signs are counted likewise. A percentage is null where the mean size is within the margin. Agreement between methods doesn't show that they're right.", "quantities": [{"quantity": "the solution energy from the guest's element, with the replaced atom going to its own pure element, in eV", "methods_and_checks": [{"for": ["Al₃Sc (Al site)", "Al₃Sc (Sc site)", "ScAl (Al site)", "ScAl (Sc site)", "TiAl₃ (Al site)", "TiAl₃ (Ti site)", "NiAl (Al site)", "NiAl (Ni site)", "Ni₂Al₃ (Al site)", "Ni₂Al₃ (Ni site)", "CuAl₂ (Al site)", "CuAl₂ (Cu site)", "NbAl₃ (Al site)", "NbAl₃ (Nb site)", "Mo₃Al (Al site)", "Mo₃Al (Mo site)", "RuAl (Al site)", "RuAl (Ru site)", "RuTi (Ru site)", "RuTi (Ti site)", "Ru₂Al₃ (Al site)", "Ru₂Al₃ (Ru site)", "RhAl (Al site)", "RhAl (Rh site)", "OsAl (Al site)", "OsAl (Os site)", "IrAl (Al site)", "IrAl (Ir site)", "PtAl₂ (Al site)", "PtAl₂ (Pt site)", "AuAl₂ (Al site)", "AuAl₂ (Au site)"], "about": "Calculated in the DFT code at 0 K, at r²SCAN's structures, which began from a learned potential's search. The other methods are single points. These solution energies haven't been checked against measurements."}, {"for": ["TiAl (Al site)", "TiAl (Ti site)", "Ni₃Al (Al site)", "Ni₃Al (Ni site)"], "about": "The other methods are single points. These solution energies haven't been checked against measurements."}], "members": [{"member": "Al₃Sc (Al site)", "PBEsol": 0.11, "RPBE": 0.04, "optB86b-vdW": 0.08}, {"member": "Al₃Sc (Sc site)", "r²SCAN": 2.59, "PBEsol": 2.25, "RPBE": 1.99, "optB86b-vdW": 2.18}, {"member": "ScAl (Al site)", "r²SCAN": 0.04, "PBEsol": 0.38, "RPBE": 0.14, "optB86b-vdW": 0.3}, {"member": "ScAl (Sc site)", "note": "Its own record lists a doubt.", "r²SCAN": 0.98, "PBEsol": 0.87, "RPBE": 0.74, "optB86b-vdW": 0.86}, {"member": "TiAl (Al site)"}, {"member": "TiAl (Ti site)"}, {"member": "TiAl₃ (Al site)", "r²SCAN": 0.97, "PBEsol": 0.89, "RPBE": 0.79, "optB86b-vdW": 0.88}, {"member": "TiAl₃ (Ti site)", "r²SCAN": 1.53, "PBEsol": 1.36, "RPBE": 1.25, "optB86b-vdW": 1.32}, {"member": "NiAl (Al site)", "r²SCAN": 1.52, "PBEsol": 1.78, "RPBE": 1.68, "optB86b-vdW": 1.73}, {"member": "NiAl (Ni site)", "r²SCAN": 0.29, "PBEsol": 0.2, "RPBE": 0.25, "optB86b-vdW": 0.21}, {"member": "Ni₂Al₃ (Al site)", "r²SCAN": 1.77, "PBEsol": 2.17, "RPBE": 1.9, "optB86b-vdW": 2.1}, {"member": "Ni₂Al₃ (Ni site)", "r²SCAN": 0.58, "PBEsol": 0.34, "RPBE": 0.36, "optB86b-vdW": 0.33}, {"member": "Ni₃Al (Al site)"}, {"member": "Ni₃Al (Ni site)"}, {"member": "CuAl₂ (Al site)", "r²SCAN": 0.76, "PBEsol": 0.76, "RPBE": 0.75, "optB86b-vdW": 0.78}, {"member": "CuAl₂ (Cu site)", "r²SCAN": -0.53, "PBEsol": -0.74, "RPBE": -0.67}, {"member": "NbAl₃ (Al site)", "r²SCAN": 1.11, "PBEsol": 1.15, "RPBE": 1.02, "optB86b-vdW": 1.13}, {"member": "NbAl₃ (Nb site)", "r²SCAN": 1.97, "PBEsol": 1.55, "RPBE": 1.51, "optB86b-vdW": 1.53}, {"member": "Mo₃Al (Al site)", "r²SCAN": 1.62, "PBEsol": 1.45, "RPBE": 1.42, "optB86b-vdW": 1.43}, {"member": "Mo₃Al (Mo site)", "r²SCAN": 1.24, "PBEsol": 1.05, "RPBE": 1.0, "optB86b-vdW": 1.01}, {"member": "RuAl (Al site)", "r²SCAN": 1.8, "PBEsol": 2.02, "RPBE": 1.93, "optB86b-vdW": 2.0}, {"member": "RuAl (Ru site)", "r²SCAN": 0.4, "PBEsol": 0.09, "RPBE": 0.17, "optB86b-vdW": 0.1}, {"member": "RuTi (Ru site)", "r²SCAN": 1.01, "PBEsol": 0.87, "RPBE": 0.88, "optB86b-vdW": 0.88}, {"member": "RuTi (Ti site)", "r²SCAN": 2.07, "PBEsol": 2.25, "RPBE": 2.04, "optB86b-vdW": 2.14}, {"member": "Ru₂Al₃ (Al site)", "r²SCAN": 1.76, "PBEsol": 1.94, "RPBE": 1.8, "optB86b-vdW": 1.9}, {"member": "Ru₂Al₃ (Ru site)", "r²SCAN": 0.78, "PBEsol": 0.41, "RPBE": 0.51, "optB86b-vdW": 0.45}, {"member": "RhAl (Al site)", "r²SCAN": 1.98, "PBEsol": 2.35, "RPBE": 2.09, "optB86b-vdW": 2.21}, {"member": "RhAl (Rh site)", "r²SCAN": 1.3, "PBEsol": 1.11, "RPBE": 1.16, "optB86b-vdW": 1.1}, {"member": "OsAl (Al site)", "r²SCAN": 1.59, "PBEsol": 1.58, "RPBE": 1.58, "optB86b-vdW": 1.58}, {"member": "OsAl (Os site)", "r²SCAN": 0.0, "RPBE": -0.24, "optB86b-vdW": -0.27}, {"member": "IrAl (Al site)", "note": "Its own record lists a doubt.", "r²SCAN": 1.69, "PBEsol": 2.04, "RPBE": 1.79, "optB86b-vdW": 1.89}, {"member": "IrAl (Ir site)", "note": "Its own record lists a doubt.", "r²SCAN": 0.4, "PBEsol": 0.49, "RPBE": 0.48, "optB86b-vdW": 0.49}, {"member": "PtAl₂ (Al site)", "r²SCAN": 1.83, "PBEsol": 1.85, "RPBE": 1.66, "optB86b-vdW": 1.79}, {"member": "PtAl₂ (Pt site)", "r²SCAN": 2.37, "PBEsol": 1.85, "RPBE": 1.9, "optB86b-vdW": 1.81}, {"member": "AuAl₂ (Al site)", "r²SCAN": 1.61, "PBEsol": 1.82, "RPBE": 1.52, "optB86b-vdW": 1.72}, {"member": "AuAl₂ (Au site)", "r²SCAN": 0.64, "PBEsol": 0.27, "RPBE": 0.1, "optB86b-vdW": 0.1}]}, {"quantity": "the migration barrier of the guest and a vacancy as a pair, along the easiest direction, in eV"}, {"quantity": "the activation energy at a fixed concentration of vacancies, in eV"}, {"quantity": "the binding energy of the lowest pair of the guest and a vacancy, positive where they attract, in eV"}]}